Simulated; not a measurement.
{"formula": "IrPSe", "space_group": "P2_13", "property": "band gap", "method": {"name": "HSE06, without phonons or spin–orbit coupling, but for the values that name the coupling", "program": "dft", "known_error": "In our tests on nine compounds of Pd, Pt or Ir without moments, none an oxide, fluoride or chloride, HSE06 missed the measured gap by 0.3 eV on average, either way."}, "notes": ["In our tests on eight semiconductors of Ru or Ir, HSE06's gaps were 0.3 eV wider than measured on average, and r²SCAN's were the nearer in six.", "HSE06's band edges were sought on its k-mesh, at points where the ground state's bands lie at or near their edges, and where its own levels pointed to a narrower gap. So a place that symmetry doesn't fix is usually taken from those bands, and is only rough.", "The change that spin–orbit coupling makes to the gap is from HSE06 made self-consistent with it.", "Coordinates of k are in the reciprocal axes of the conventional cell."], "caution": "The crystal's structure or ground state is in some doubt; see the notes after the results.", "structure": {"cell": {"a": 5.83}, "sites": [["Ir", "4a", 0.2642, 0.2642, 0.2642], ["P", "4a", 0.8649, 0.8649, 0.8649], ["Se", "4a", 0.6348, 0.6348, 0.6348]], "relaxed_in": "r²SCAN", "starting_structure": "a calculated one, made by putting other elements into a structure from the Materials Project or the Crystallography Open Database and relaxing it with the learned potential PET-OMat"}, "values": {"band_gap_eV": 2.26, "gap_type": "indirect", "valence_top_at": "near k = (0.4, 0.4, 0)", "conduction_bottom_at": "Γ", "least_direct_gap_eV": 2.73, "least_direct_gap_at": "near k = (0.37, 0.33, 0)", "band_gap_with_spin_orbit_eV": 2.22, "least_direct_gap_with_spin_orbit_eV": 2.69}, "ground_state": {"method": "r²SCAN", "program": "dft", "energy_above_hull_meV_per_atom": 18, "band_gap_eV": 1.74, "band_gap_with_spin_orbit_eV": 1.7, "magnetic_order": "none"}, "notes_on_the_results": {"notes": ["The remaining notes are on the crystal's structure and ground state.", "The crystal lies 18 meV per atom above another structure of this formula, one from our own calculations in space group Pca2_1."]}, "run_times": {"this_property": ["HSE06 single point with band energies, 2 runs (12 atoms): 14 s (54 k-points, bands at 4 k-points) and 14 s (3×3×3 k-mesh, bands at 2 k-points) on 16 vCPUs (AMD EPYC).", "HSE06+SOC single point with band energies (12 atoms, 3×3×3 k-mesh, bands at 2 k-points): 86 s on 16 vCPUs (AMD EPYC).", "Together these used 30 vCPU-minutes."]}}